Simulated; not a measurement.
{"material": "BiTeBr (Te–Bi–Br from the bottom) on BiTeBr (Br–Bi–Te from the bottom), antiparallel", "series": ["One layer on BiTeBr (Br–Bi–Te from the bottom), antiparallel, on a common lattice: the upper layer changes", "BiTeBr (Te–Bi–Br from the bottom) on one layer, antiparallel, on a common lattice: the lower layer changes", "Bilayers of one compound, octahedral (T), in which one layer is the mirror image of the other: the compound changes"], "method": "Plane-wave PAW DFT in VASP, with static nuclei and a dipole correction, for a free-standing stack. It's relaxed in r²SCAN+rVV10 at 380 eV and 9×9 k-points, and again in each of rev-vdW-DF2, optB86b-vdW and LDA, on that method's own lattice. The lattice is the lone layer's. HSE06-D3(BJ) gives single points on the r²SCAN+rVV10 structures, at 350 eV and 6×6 k-points. Levels are generalised Kohn–Sham ones, on the mesh and the lines of symmetry, or for HSE06 on its mesh and at the main method's edges and valleys. Spin–orbit coupling is left out unless it's named, and starts with spin were tried in r²SCAN+rVV10. Each layer's type of structure is assumed, and it may never have been made in that form. The whole upper layer is shifted along the cell's long diagonal, and at each shift only its mean place in the plane is held. Each stacking keeps its symmetry, which in the hollows is threefold. Barriers and stresses are read from a Fourier series through those energies and slopes. Real bilayers switch by moving their walls, so the barrier gives no coercive field. The FFT grids are set by hand, so that compared runs share them, and VASP warns wherever one is under its accurate size.", "definitions": "In the eclipsed stacking the facing anions lie over each other, and the hollow ones are a third and two thirds of the cell's long diagonal from it. A stacking's letters are its planes' sites from the bottom, with capitals for the anions and a space between layers. Two layers are parallel if the sites run the same way from the first plane of each to its second. The binding energy is against the layers alone on the same lattice, per area of one interface, and a spacing is between the facing planes of atoms. The potential's step is the electrostatic potential in the vacuum above less that below, and so is positive where the dipole points up. An electron's vacuum level is that much higher below than above. The polarisation is the dipole per area, which is ε₀ times the step. The moved electrons are those that cross the middle of a gap as the layers are put together.", "known_errors": ["Against measurements, r²SCAN+rVV10's mean absolute error, as a share of their mean, is 16% for the steps of BN's and four dichalcogenides' parallel stacks of 2 to 6 layers (chiefly Wang et al., arXiv:2108.07659, and Cao et al., arXiv:2407.20303; 14 values, mostly too low; 18% in changes between like cases, with 13 of 16 the right way; mark met); 2.8% for a BN bilayer's steps up to 1.7 GPa (arXiv:2609.30491; 5 values, mostly too high; 13% in changes between like cases, with 10 of 10 the right way; mark met); 6% for the splittings at K between the layers of WSe₂ (2 values; 36% in changes between like cases, with 1 of 1 the right way; mark met); 7% for bilayers' shear modes (10 values, mostly too low; 29% in changes between like cases, with 4 of 4 the right way; mark met); 6% for their breathing modes (7 values, mostly too low; 48% in changes between like cases, with 5 of 5 the right way; mark met); 51% for a shear wall's width in WS₂ (Weston et al., arXiv:1911.12664, who don't define it; 1 value, too high; mark missed); 0.3% for hexagonal layers' lattice constants, against their bulk crystals' (11 values, mostly too high; 2.2% in changes between like cases, with 53 of 53 the right way; mark met); 1.6% for the distances between layers' middles, against their bulk crystals' (13 values, mostly too high; 3.4% in changes between like cases, with 67 of 67 the right way; mark met). The marks are our own, and were set beforehand.", "Barriers and binding energies weren't checked against measurements. In an early sample of these bilayers, the bridge's energy differs from the RPA's by 6% (40 cases, and 30% at worst) in r²SCAN+rVV10, and by 77% (40 cases, mostly above, and 124% at worst) in HSE06-D3(BJ). Neither the RPA nor HSE06-D3(BJ) has its own spacings, on which that energy depends steeply.", "The LDA has no long-range dispersion. Its binding energies in an early sample of bilayers differ from r²SCAN+rVV10's by 34% (144 cases, mostly below, and 50% at worst).", "In an early sample, Quantum ESPRESSO differs from VASP by 7% (47 cases, mostly below, and at worst −9.9 against +1.9 mV) in the step, and 11% (56 cases, mostly below, and 18% at worst) in the bridge's energy. Each such percentage is the sum of the differences' sizes over the sum of the values'. A later case can differ by more than the sample's worst.", "A Janus layer's own step differs between the codes through Quantum ESPRESSO's potentials, which were made for PBE. In one MoSSe layer its step is 11% under VASP's with PseudoDojo's and 5% over with SG15's, while harder potentials move VASP's by under 2%.", "Band edges and gaps weren't checked against measurements. These methods' gaps, HSE06's included, are usually under a free layer's quasiparticle gap.", "That coupling would move an edge on those atoms by tenths of an eV, and usually narrow the gap."], "layers_from_the_bottom": [{"layer": "BiTeBr (Br–Bi–Te from the bottom)", "structure": "octahedral (T)", "r²SCAN+rVV10": {"own_lattice_constant_A": 4.276, "strain_percent": 0.0, "size_of_its_own_step_V": 0.798}}, {"layer": "BiTeBr (Te–Bi–Br from the bottom)", "structure": "octahedral (T)", "r²SCAN+rVV10": {"own_lattice_constant_A": 4.276, "strain_percent": 0.0, "size_of_its_own_step_V": 0.798}}], "symmetry": "The two hollow stackings are each other's mirror images, with the same energy and opposite dipoles. So only the first is listed, and the bridge and the eclipsed stacking have no vertical dipole.", "lattice_constant_A": {"r²SCAN+rVV10": 4.276, "rev-vdW-DF2": 4.279, "optB86b-vdW": 4.265, "LDA": 4.211}, "binding_energy_in_the_lower_hollow_meV_per_A2": {"r²SCAN+rVV10": 15.03, "LDA": 13.62}, "stackings": {"first hollow": {"sites": "AcB CaB", "spacing_A": {"r²SCAN+rVV10": 3.281, "rev-vdW-DF2": 3.125, "optB86b-vdW": 3.121, "LDA": 2.942}, "potential's_step_mV": {"r²SCAN+rVV10": -33.0, "rev-vdW-DF2": -45.1, "optB86b-vdW": -44.4, "LDA": -56.2, "HSE06-D3(BJ)": -33.2}, "upward_force_left_on_the_upper_layer_eV_per_A_per_cell": {"HSE06-D3(BJ)": -0.158}, "electrons_moved_up_1e12_per_cm2": {"r²SCAN+rVV10": [1.23]}, "rise_of_the_mean_potential_at_the_atoms_between_the_layers_mV": {"r²SCAN+rVV10": -35.5, "rev-vdW-DF2": -45.4, "optB86b-vdW": -45.2, "LDA": -55.7, "HSE06": -36.1}, "shear_mode_of_rigid_layers_per_cm": {"r²SCAN+rVV10": 12.7, "optB86b-vdW": 14.0, "LDA": 16.0}, "breathing_mode_of_rigid_layers_per_cm": {"r²SCAN+rVV10": 22.1, "rev-vdW-DF2": 23.2, "optB86b-vdW": 23.4, "LDA": 26.9}, "gap_eV": {"r²SCAN+rVV10": 1.505, "rev-vdW-DF2": 1.182, "optB86b-vdW": 1.221, "LDA": 1.071, "HSE06": 1.761}, "valence_and_conduction_edges_against_the_vacuum_above_eV": {"r²SCAN+rVV10": [-6.365, -4.86], "rev-vdW-DF2": [-6.284, -5.102], "optB86b-vdW": [-6.231, -5.01], "LDA": [-6.113, -5.042], "HSE06": [-6.587, -4.825]}, "their_places": {"r²SCAN+rVV10": ["Γ, with 50% and 50% on the layers from the bottom", "Γ, with 54% and 46% on the layers from the bottom"], "HSE06": ["Γ, with 50% and 50% on the layers from the bottom", "Γ, with 54% and 46% on the layers from the bottom"]}}, "bridge": {"sites": "midway between the hollows", "energy_over_the_first_hollow_meV_per_cell": {"r²SCAN+rVV10": 22.35, "LDA": 31.73, "HSE06-D3(BJ)": 41.48}, "spacing_A": {"r²SCAN+rVV10": 3.439, "LDA": 3.113}, "upward_force_left_on_the_upper_layer_eV_per_A_per_cell": {"HSE06-D3(BJ)": -0.147}}, "eclipsed": {"sites": "AcB BcA", "energy_over_the_first_hollow_meV_per_cell": {"r²SCAN+rVV10": 101.68, "LDA": 121.84, "HSE06-D3(BJ)": 186.42}, "spacing_A": {"r²SCAN+rVV10": 4.117, "rev-vdW-DF2": 3.997, "optB86b-vdW": 3.988, "LDA": 3.877}, "upward_force_left_on_the_upper_layer_eV_per_A_per_cell": {"HSE06-D3(BJ)": -0.1}}}, "sliding_between_the_hollows": {"change_in_the_step_from_the_first_to_the_second_mV": {"r²SCAN+rVV10": 66.0, "rev-vdW-DF2": 90.1, "optB86b-vdW": 88.9, "LDA": 112.3, "HSE06-D3(BJ)": 66.4}, "half_the_change_in_polarisation_pC_per_m": {"r²SCAN+rVV10": 0.292, "rev-vdW-DF2": 0.399, "optB86b-vdW": 0.393, "LDA": 0.497, "HSE06-D3(BJ)": 0.294}, "methods_agree_on_that_change's_sign": "yes", "barrier_from_the_lower_hollow_meV_per_cell": {"r²SCAN+rVV10": 22.35, "LDA": 31.73}, "barrier_from_the_lower_hollow_meV_per_A2": {"r²SCAN+rVV10": 1.411, "LDA": 2.067}, "largest_shear_stress_out_of_the_lower_hollow_MPa": {"r²SCAN+rVV10": 292.0, "LDA": 442.0}}, "lone_wall_between_opposite_domains": {"model": "These are worked out from each method's sliding curve and the layer's stiffness, by the continuum Frenkel–Kontorova model of two flat sheets that share the strain, and not from a cell with a wall in it. A shear wall runs along the slip, and a tensile one across it. The width is the slip over its steepest gradient.", "layer's_C11_and_C12_N_per_m": {"r²SCAN+rVV10": [32.3, 8.6], "rev-vdW-DF2": [29.4, 7.7], "optB86b-vdW": [29.7, 8.0], "LDA": [30.6, 8.3]}, "shear_wall's_energy_eV_per_nm": {"r²SCAN+rVV10": 0.537, "optB86b-vdW": 0.562, "LDA": 0.629}, "shear_wall's_width_nm": {"r²SCAN+rVV10": 2.83, "optB86b-vdW": 2.46, "LDA": 2.23}, "tensile_wall's_energy_eV_per_nm": {"r²SCAN+rVV10": 0.886, "optB86b-vdW": 0.93, "LDA": 1.041}, "tensile_wall's_width_nm": {"r²SCAN+rVV10": 4.67, "optB86b-vdW": 4.08, "LDA": 3.69}}, "r²SCAN+rVV10_along_the_long_diagonal": {"shift_from_the_eclipsed_stacking_A": [0.0, 1.234, 2.469, 3.086, 3.703], "energy_meV_per_cell": [101.68, 67.27, 0.0, 13.02, 22.35], "spacing_A": [4.117, 3.787, 3.281, 3.369, 3.439], "potential's_step_mV": [0.0, -4.2, -33.0, -20.2, 0.0]}, "r²SCAN+rVV10_structure_in_the_first_hollow": {"cell_A": [[3.7034, -2.1382, 0.0], [3.7034, 2.1382, 0.0], [0.0, 0.0, 25.0]], "fractional_positions": {"Br": "0.6667 0.6667 0.2908; 0.0000 0.0000 0.7091", "Bi": "0.3333 0.3333 0.3640; 0.6667 0.6667 0.6360", "Te": "0.0000 0.0000 0.4344; 0.3333 0.3333 0.5656"}}, "run_times": ["r²SCAN+rVV10 relaxation in VASP, 7 runs (3 to 6 atoms): 66 to 396 s each on 8 vCPUs (AMD EPYC, Intel Xeon).", "r²SCAN+rVV10 relaxation in VASP, 4 runs (6 atoms): 246 to 389 s each on 16 vCPUs (AMD EPYC, Intel Xeon).", "r²SCAN+rVV10 single point and bands in VASP (6 atoms): 164 s on 16 vCPUs (Intel Xeon).", "r²SCAN+rVV10 single points in VASP (6 atoms): 621 s on 8 vCPUs (AMD EPYC).", "rev-vdW-DF2 relaxation in VASP, 9 runs (3 to 6 atoms): 43 to 429 s each on 8 vCPUs (AMD EPYC, Intel Xeon).", "rev-vdW-DF2 single point and bands in VASP (6 atoms): 135 s on 8 vCPUs (AMD EPYC).", "rev-vdW-DF2 single point and bands with spin–orbit coupling in VASP (6 atoms): 611 s on 16 vCPUs (AMD EPYC).", "rev-vdW-DF2 single points in VASP (6 atoms): 323 s on 8 vCPUs (AMD EPYC).", "optB86b-vdW relaxation in VASP, 9 runs (3 to 6 atoms): 50 to 441 s each on 8 vCPUs (AMD EPYC, Intel Xeon).", "optB86b-vdW single point and bands in VASP (6 atoms): 163 s on 8 vCPUs (AMD EPYC).", "optB86b-vdW single points in VASP (6 atoms): 224 s on 8 vCPUs (AMD EPYC).", "LDA relaxation in VASP, 9 runs (3 to 6 atoms): 17 to 435 s each on 8 vCPUs (AMD EPYC, Intel Xeon).", "LDA single point and bands in VASP (6 atoms): 89 s on 8 vCPUs (AMD EPYC).", "LDA single points in VASP (6 atoms): 179 s on 8 vCPUs (AMD EPYC).", "HSE06-D3(BJ) single point in VASP, 3 runs (6 atoms): 284 to 518 s each on 32 vCPUs (AMD EPYC).", "r²SCAN+rVV10 single points with spin in VASP (6 atoms): 615 s on 8 vCPUs (AMD EPYC).", "r²SCAN+rVV10 single points of the layers, together and alone, in VASP (6 atoms): 320 s on 8 vCPUs (AMD EPYC)."]}